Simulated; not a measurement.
{"formula": "NaAgCuF5", "space_group": "C2/c", "property": "magnetic ground state among collinear orders", "method": {"name": "r²SCAN", "program": "dft", "known_error": "On insulators without a U in our tests, it told rightly whether a magnet has a net moment or is an antiferromagnet in 124 of 135, missed measured ordered moments by 0.4 μB on average, and gave an order to 9 of 22 that really have none. Its competing phases and elements may have used any of our builds. Put on one zero, their energies agreed within 0.13 meV per atom in nine of ten, but about one magnetic run in fifty ended in another state."}, "notes": ["The moments are spins alone, and a site's is that within a sphere whose radius is about 0.4 of its atom's shortest bond.", "A label such as F2 counts that element's sites, in the structure's order."], "caution": "Some of these results are doubtful; see the notes after them.", "values": {"magnetic_order": "antiferromagnetic", "kind_of_order_is_decided_in_this_method": true, "net_moment_μB_per_formula_unit": 0.0, "site_moments_μB": {"Cu": [1.05, -1.05], "F2": [0.09, -0.09], "F3": [0.1, -0.1]}, "list_of_orders": [{"order": "the ground state's order (spins opposed in all of the Cu–Cu pairs at 3.75 Å and all at 5.72 Å)", "energy_meV_per_magnetic_atom": -26}, {"order": "spins opposed in all of the Cu–Cu pairs at 3.75 Å and half at 5.72 Å", "energy_meV_per_magnetic_atom": -23}, {"order": "spins opposed in all of the Cu–Cu pairs at 3.75 Å and none at 5.72 Å", "energy_meV_per_magnetic_atom": -23}, {"order": "parallel spins with another filling of the orbitals", "energy_meV_per_magnetic_atom": -5.1}, {"order": "parallel spins", "energy_meV_per_magnetic_atom": 0}]}, "structure": {"cell": {"a": 6.26, "b": 9.68, "c": 7.301, "beta": 103.92}, "sites": [["Na", "4e", 0, 0.2953, 0.25], ["Ag", "4e", 0, 0.6384, 0.25], ["Cu", "4a", 0, 0, 0], ["F", "4e", 0, 0.0542, 0.25], ["F", "8f", 0.037, 0.1947, 0.9621], ["F", "8f", 0.1905, 0.469, 0.4287]], "relaxed_in": "r²SCAN", "starting_structure": "a calculated one from the Alexandria database"}, "ground_state": {"method": "r²SCAN", "program": "dft", "energy_above_hull_meV_per_atom": 54}, "notes_on_the_results": {"notes": ["By their coarse meshes of k-points, the list's energies can be several meV off.", "Spins are opposed in all of the Cu–Cu pairs at 3.65 Å. The spins form alternating (011) layers, 2.9 Å apart. The pairs that F bridges at over 140° are Cu–F–Cu at 3.65 Å (148°), all opposed.", "This is the lowest state found from 11 collinear starts. The list's distances and energies, per Cu, are from rougher runs with fewer k-points, on the structure relaxed from parallel spins. With the two compared states relaxed and with the full k-points, this state lies 45 meV per Cu below the state that is the list's zero. The list leaves out further states, from −4.2 up.", "Without a U, the gap in r²SCAN of a compound with moments on an open d shell can be several times too narrow."]}}